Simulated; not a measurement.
{"material": "amorphous SiO₂/largely crystalline HfO₂ with an oxide layer of 50% Nb and 50% P", "family": "dipole layers between amorphous silica and largely crystalline hafnia", "design": {"dopant": "P", "codopant": "Nb", "share": 50}, "added_cations_1e14_per_cm2": {"Nb": 3.63, "P": 3.63}, "method": "Learned potentials made this structure. NEP89 quenched the two films, and PET-MAD relaxed them, and then, with every mass set to 25 u, melted the middle of the stack at 5000 K, held it at 3200 K for 4.5 ps, cooled it to 1400 K in 9 ps and then to 100 K, and relaxed it. r²SCAN at 500 eV (PAW, Γ point, dipole correction) then relaxed it for up to 12 steps, towards 0.12 eV/Å. Atoms tagged 0 stayed where the potentials put them, and those tagged 2 moved as one body. The undoped stacks' and crystalline oxides' values were calculated beforehand in the DFT code, with the same PAW files. A threshold shift is the vacuum step of a blank, which is the same stack with a layer of HfO₂, less this stack's. In trials with P alone, no chain of bonds joined the silica to the hafnia in 3 of 16 cells. The shift of such a cell is that of two separate faces with the oxide between them, and not of a bonded gate stack.", "check_against_measurements": "This method missed its check: for six elements, differences between mean shifts were 0.32 V off, where 0.25 was allowed and predicting no change gives 0.44. That supports a large change's direction, and not its size. The other quantities are unchecked. No measured shift was compared for Nb. No measured shift was compared for P.", "limits": "There is no silicon channel, gate metal or fixed charge, and the layer was put at the interface by hand. The potentials have no explicit long-range electrostatics. PET-MAD's energies favour large dipoles more than r²SCAN's do, so it probably exaggerates differences between layers. The slab's free faces can set its gap. The melt's height is fixed by an assumed volume for each oxide, which the added thickness mostly repeats.", "note": "This is one small glass. Its step scatters from glass to glass by 0.6 to 1.2 V, depending on the layer, so only the mean of many is a prediction. A state's shares are as the DFT code divides it among the atoms, and another division would give other shares.", "zero_of_the_shifts": "The blank only adds HfO₂ to HfO₂, which should shift nothing, yet its vacuum step lies 0.26 ± 0.05 V from that of the stack with no layer, for an unknown cause. So the zero of these shifts is unsure by about that much, and those from the blank were mostly more negative than the measured ones.", "threshold_shift_of_all_cells_V": {"mean": -0.368, "standard_error": 0.099, "cells": 125, "mean_from_the_stack_with_no_layer": -0.098}, "r2SCAN": {"vacuum_step_hafnia_less_silica_eV": -0.507, "slab_gap_eV": 3.194, "highest_filled_state_shares": {"O": 0.95, "Si": 0.0, "Hf": 0.05, "P": 0.0, "Nb": 0.0}, "lowest_empty_state_shares": {"O": 0.3, "Si": 0.0, "Hf": 0.04, "P": 0.01, "Nb": 0.65}, "threshold_shift_V": -1.137, "largest_force_left_eV_per_angstrom": 1.544, "dopants": {"Nb": {"effective_coordination_number": 5.05, "oxygen_bond_angstrom": 1.949, "share_of_its_oxygens_on_Si": 0.0, "share_of_its_oxygens_on_Hf": 0.79}, "P": {"effective_coordination_number": 3.65, "oxygen_bond_angstrom": 1.524, "share_of_its_oxygens_on_Si": 0.33, "share_of_its_oxygens_on_Hf": 0.4}}, "Si_O_Si_bridges": 45, "oxygens_on_one_Si": 6, "O_O_bonds": 0}, "structure_from_the_learned_potentials": {"cell_angstrom": [10.5, 10.5, 30.0], "elements": "O Si Si O O Si Si O O Si O O Si O O O O O Si O O O O O O O O O Si O O Si O O O Si Si O O O Si O O O Si O O Si O O Si Si Si O Si O O O O Si O O Si Si Si O Si Si O O O O O O Hf O Hf Hf O O O O Hf Hf O Hf O O O O O O Hf Hf O O Hf Hf O O Hf O O Hf Hf O O O O Hf Hf O O Hf O O Hf O O O O O Hf O O Hf O Hf O Hf O O O O Hf O O O Hf O O O O Hf P O O O O O Nb O Nb O O O O O O O O O Nb O O O O O P P P Nb", "tags": "0111010000010110100011110101010100000000111101111010001110010101110110011122112221212211122212112211221222211112112111221212121112222212112211211111111111111111111111111111", "positions_angstrom": [[0.079, 10.281, 7.676], [7.884, 3.394, 11.628], [6.649, 5.777, 10.54], [0.876, 3.43, 9.81], [1.404, 2.57, 7.472], [6.374, 3.21, 9.076], [5.028, 10.358, 7.04], [2.867, 2.865, 5.362], [10.083, 4.404, 7.696], [9.795, 4.608, 6.084], [2.537, 8.238, 8.444], [7.501, 2.737, 10.181], [1.362, 2.436, 5.85], [9.09, 8.06, 11.535], [4.615, 0.304, 11.054], [9.0, 10.304, 5.517], [7.421, 7.002, 9.842], [5.268, 10.115, 8.619], [1.043, 3.939, 8.272], [8.203, 4.44, 5.733], [8.713, 9.188, 9.216], [5.441, 6.296, 11.46], [0.8, 1.832, 12.079], [0.763, 8.99, 10.274], [4.459, 1.349, 6.736], [0.76, 7.649, 12.834], [0.972, 0.906, 5.46], [4.481, 8.261, 10.111], [0.024, 10.211, 6.038], [3.093, 7.294, 11.98], [4.045, 9.175, 6.507], [4.007, 1.722, 10.603], [6.815, 3.069, 7.516], [0.403, 8.743, 5.517], [2.076, 5.134, 7.877], [9.358, 0.05, 8.728], [3.682, 5.298, 8.099], [0.218, 3.483, 5.324], [10.279, 6.094, 5.634], [7.656, 1.917, 5.397], [4.092, 6.867, 10.802], [0.988, 8.717, 15.866], [7.522, 4.95, 11.593], [2.474, 1.487, 10.156], [0.621, 7.326, 6.257], [3.664, 5.732, 9.702], [4.036, 2.784, 11.916], [5.291, 9.631, 10.16], [6.743, 9.359, 10.831], [2.228, 7.192, 6.046], [0.187, 7.824, 11.337], [4.264, 2.882, 6.208], [7.805, 0.562, 6.262], [8.265, 0.832, 7.807], [10.321, 2.668, 13.076], [5.0, 2.423, 9.527], [6.179, 4.804, 9.327], [6.435, 10.212, 6.258], [4.238, 3.925, 7.465], [2.314, 7.683, 13.338], [4.31, 6.599, 7.345], [0.726, 6.669, 10.26], [3.308, 7.849, 7.055], [0.894, 1.902, 10.427], [1.105, 7.838, 9.115], [10.133, 1.035, 9.823], [7.058, 3.302, 5.945], [7.977, 8.406, 10.41], [0.24, 5.471, 15.675], [5.545, 3.432, 5.328], [0.199, 7.421, 7.842], [9.442, 3.458, 11.986], [9.67, 7.058, 20.971], [7.121, 5.355, 18.99], [4.178, 3.699, 23.151], [0.297, 3.702, 24.625], [5.617, 9.067, 20.524], [3.846, 5.927, 16.017], [5.594, 5.454, 22.668], [3.064, 5.448, 22.863], [2.738, 0.197, 24.673], [9.356, 2.115, 19.075], [6.842, 1.948, 24.251], [0.506, 5.344, 20.562], [8.316, 5.449, 22.863], [6.843, 8.947, 24.251], [4.684, 8.737, 18.714], [0.619, 7.484, 18.846], [9.602, 3.633, 21.005], [7.988, 7.197, 24.675], [5.547, 3.702, 24.623], [5.591, 1.952, 22.666], [0.575, 1.246, 17.243], [1.593, 8.946, 24.252], [0.345, 0.064, 18.903], [6.834, 7.431, 20.305], [1.593, 5.448, 24.253], [4.18, 7.199, 23.152], [9.051, 7.234, 17.232], [4.379, 3.691, 21.016], [1.593, 1.948, 24.251], [0.297, 0.201, 24.624], [1.642, 0.564, 15.615], [9.43, 3.699, 23.151], [9.429, 7.2, 23.151], [0.296, 7.203, 24.627], [0.342, 1.952, 22.667], [9.29, 0.608, 16.851], [9.943, 0.235, 21.126], [8.535, 6.987, 19.124], [3.022, 3.713, 19.415], [3.065, 8.948, 22.863], [9.565, 5.139, 19.039], [5.685, 5.612, 20.481], [7.988, 0.197, 24.674], [1.681, 2.245, 18.788], [8.498, 0.147, 18.583], [1.653, 3.584, 20.922], [2.738, 7.195, 24.676], [3.064, 1.95, 22.862], [5.24, 7.458, 16.216], [8.315, 8.949, 22.863], [0.456, 7.093, 16.894], [2.739, 3.698, 24.676], [1.848, 6.79, 20.992], [9.429, 0.199, 23.15], [4.652, 2.479, 18.75], [5.557, 1.889, 20.489], [6.803, 0.319, 19.959], [4.178, 0.199, 23.15], [5.546, 0.203, 24.624], [0.344, 5.453, 22.668], [8.315, 1.95, 22.861], [5.546, 7.202, 24.626], [0.338, 8.949, 20.386], [0.343, 8.952, 22.667], [3.412, 9.446, 16.224], [4.459, 0.255, 21.036], [6.844, 5.448, 24.252], [5.594, 8.952, 22.668], [1.788, 5.235, 18.974], [7.041, 9.473, 17.545], [7.989, 3.698, 24.675], [0.378, 1.951, 20.447], [7.626, 1.722, 14.129], [2.667, 6.873, 17.319], [2.792, 6.732, 14.519], [4.464, 4.568, 13.647], [4.94, 4.193, 16.541], [4.409, 7.319, 20.97], [5.313, 9.173, 17.011], [2.341, 8.957, 19.843], [8.249, 3.746, 19.403], [4.22, 5.565, 19.161], [9.223, 1.922, 14.038], [7.214, 0.33, 14.042], [7.198, 2.663, 18.091], [7.103, 2.6, 12.844], [0.754, 3.626, 14.022], [6.924, 3.538, 20.714], [5.271, 0.757, 16.718], [2.426, 4.28, 15.809], [2.769, 7.187, 19.405], [8.949, 8.944, 19.444], [7.102, 2.54, 15.335], [2.453, 9.261, 13.917], [4.381, 2.039, 14.351], [0.286, 3.093, 16.418], [4.343, 3.133, 13.387], [0.946, 4.128, 15.527], [2.154, 9.632, 15.422], [5.754, 2.534, 16.876]]}, "structure_after_r2SCAN": {"cell_angstrom": [10.5, 10.5, 30.0], "elements": "O Si Si O O Si Si O O Si O O Si O O O O O Si O O O O O O O O O Si O O Si O O O Si Si O O O Si O O O Si O O Si O O Si Si Si O Si O O O O Si O O Si Si Si O Si Si O O O O O O Hf O Hf Hf O O O O Hf Hf O Hf O O O O O O Hf Hf O O Hf Hf O O Hf O O Hf Hf O O O O Hf Hf O O Hf O O Hf O O O O O Hf O O Hf O Hf O Hf O O O O Hf O O O Hf O O O O Hf P O O O O O Nb O Nb O O O O O O O O O Nb O O O O O P P P Nb", "tags": "0111010000010110100011110101010100000000111101111010001110010101110110011122112221212211122212112211221222211112112111221212121112222212112211211111111111111111111111111111", "positions_angstrom": [[0.079, 10.281, 7.676], [8.107, 3.33, 11.544], [6.809, 5.714, 10.537], [0.944, 3.394, 9.796], [1.404, 2.57, 7.472], [6.473, 3.17, 9.086], [5.028, 10.358, 7.04], [2.867, 2.865, 5.362], [10.083, 4.404, 7.696], [9.795, 4.608, 6.084], [2.537, 8.238, 8.444], [7.675, 2.705, 10.095], [1.362, 2.436, 5.85], [9.106, 8.009, 11.533], [4.603, 0.245, 11.035], [9.0, 10.304, 5.517], [7.514, 6.958, 9.803], [5.268, 10.115, 8.619], [1.043, 3.939, 8.272], [8.203, 4.44, 5.733], [8.746, 9.186, 9.233], [5.587, 6.214, 11.451], [0.99, 1.583, 11.891], [0.805, 8.896, 10.334], [4.459, 1.349, 6.736], [0.751, 7.313, 12.776], [0.972, 0.906, 5.46], [4.458, 8.188, 10.188], [0.024, 10.211, 6.038], [3.127, 6.86, 11.962], [4.045, 9.175, 6.507], [4.04, 1.645, 10.488], [6.815, 3.069, 7.516], [0.403, 8.743, 5.517], [2.076, 5.134, 7.877], [9.358, 0.05, 8.728], [3.682, 5.298, 8.099], [0.218, 3.483, 5.324], [10.279, 6.094, 5.634], [7.656, 1.917, 5.397], [4.204, 6.724, 10.811], [0.905, 8.481, 15.58], [7.756, 4.897, 11.538], [2.56, 1.42, 9.88], [0.621, 7.326, 6.257], [3.764, 5.63, 9.69], [3.921, 2.718, 11.788], [5.274, 9.564, 10.153], [6.735, 9.281, 10.78], [2.228, 7.192, 6.046], [0.183, 7.681, 11.321], [4.264, 2.882, 6.208], [7.805, 0.562, 6.262], [8.265, 0.832, 7.807], [10.51, 2.354, 12.912], [5.12, 2.361, 9.521], [6.28, 4.751, 9.353], [6.435, 10.212, 6.258], [4.238, 3.925, 7.465], [2.301, 7.203, 13.287], [4.31, 6.599, 7.345], [0.697, 6.577, 10.185], [3.308, 7.849, 7.055], [1.004, 1.817, 10.273], [1.116, 7.8, 9.118], [10.159, 1.033, 9.767], [7.058, 3.302, 5.945], [8.006, 8.373, 10.403], [0.261, 4.916, 15.408], [5.545, 3.432, 5.328], [0.199, 7.421, 7.842], [9.665, 3.31, 11.922], [9.491, 6.33, 20.431], [7.114, 4.606, 18.358], [4.045, 2.994, 22.562], [0.163, 2.996, 24.037], [5.694, 8.412, 19.988], [3.88, 5.312, 15.896], [5.461, 4.748, 22.079], [2.931, 4.743, 22.274], [2.605, -0.508, 24.085], [9.443, 1.518, 18.433], [6.709, 1.242, 23.663], [0.418, 4.744, 20.02], [8.182, 4.744, 22.274], [6.71, 8.242, 23.663], [4.609, 8.098, 18.304], [0.297, 6.738, 18.325], [9.478, 2.934, 20.445], [7.854, 6.492, 24.086], [5.414, 2.996, 24.034], [5.458, 1.246, 22.077], [0.397, 0.611, 16.782], [1.46, 8.241, 23.664], [0.232, -0.623, 18.388], [6.726, 6.668, 19.682], [1.46, 4.742, 23.665], [4.046, 6.494, 22.564], [8.965, 6.662, 16.565], [4.258, 3.021, 20.383], [1.46, 1.243, 23.662], [0.164, -0.504, 24.036], [1.734, 0.229, 15.212], [9.297, 2.993, 22.562], [9.296, 6.495, 22.563], [0.163, 6.498, 24.039], [0.209, 1.247, 22.079], [9.145, -0.112, 16.379], [9.736, -0.43, 20.521], [8.495, 6.301, 18.449], [2.916, 3.033, 18.808], [2.932, 8.242, 22.274], [9.538, 4.429, 18.464], [5.62, 4.878, 19.808], [7.855, -0.508, 24.085], [1.672, 1.499, 18.274], [8.47, -0.498, 18.193], [1.531, 2.921, 20.325], [2.604, 6.49, 24.087], [2.931, 1.245, 22.273], [5.16, 6.892, 15.762], [8.181, 8.244, 22.274], [0.408, 6.683, 16.368], [2.606, 2.992, 24.088], [1.595, 6.363, 20.498], [9.295, -0.506, 22.561], [4.541, 1.736, 18.158], [5.487, 1.207, 19.918], [6.798, -0.357, 19.593], [4.045, -0.506, 22.562], [5.413, -0.502, 24.035], [0.211, 4.748, 22.08], [8.182, 1.244, 22.273], [5.413, 6.497, 24.038], [0.201, 8.195, 19.877], [0.21, 8.247, 22.078], [3.297, 8.997, 16.122], [4.398, -0.441, 20.443], [6.71, 4.742, 23.664], [5.46, 8.246, 22.08], [1.873, 4.721, 18.638], [6.96, 8.784, 17.239], [7.856, 2.992, 24.087], [0.335, 1.256, 19.902], [7.788, 1.348, 13.763], [2.574, 6.436, 16.995], [2.563, 6.204, 14.483], [4.238, 4.306, 13.689], [5.071, 3.542, 16.108], [4.28, 6.543, 20.38], [5.262, 8.58, 16.605], [2.162, 8.347, 19.174], [8.211, 3.055, 18.884], [4.305, 4.877, 18.309], [9.397, 1.536, 13.771], [7.408, 0.004, 13.275], [7.092, 1.75, 17.807], [7.309, 2.509, 12.704], [1.053, 3.125, 13.902], [6.819, 2.916, 20.178], [5.333, 0.044, 16.097], [2.408, 3.694, 15.956], [2.768, 6.628, 18.98], [8.812, 8.233, 18.967], [7.247, 1.894, 15.091], [2.604, 8.785, 13.744], [4.432, 1.686, 14.073], [0.158, 2.553, 16.157], [4.226, 2.896, 13.282], [0.981, 3.585, 15.424], [2.175, 9.269, 15.171], [5.721, 1.834, 16.459]]}, "run_times": ["melt and quench of 2 cells with the learned potential PET-MAD, 64 runs (172 atoms): 2,159 to 6,848 s each on 4 vCPUs (AMD EPYC, Intel Xeon).", "r²SCAN relaxation, 127 runs (172 atoms): 137 to 785 s each on 16 vCPUs (AMD EPYC, Intel Xeon).", "HSE06 single point, 4 runs (172 atoms): 536 to 922 s each on 16 vCPUs (AMD EPYC, Intel Xeon)."]}